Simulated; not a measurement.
{"material": "amorphous SiO₂/largely crystalline HfO₂ with an oxide layer of 75% Lu and 25% Sc", "family": "dipole layers between amorphous silica and largely crystalline hafnia", "design": {"dopant": "Sc", "codopant": "Lu", "share": 75}, "added_cations_1e14_per_cm2": {"Lu": 5.44, "Sc": 1.81}, "method": "Learned potentials made this structure. NEP89 quenched the two films, and PET-MAD relaxed them, and then, with every mass set to 25 u, melted the middle of the stack at 5000 K, held it at 3200 K for 4.5 ps, cooled it to 1400 K in 9 ps and then to 100 K, and relaxed it. r²SCAN at 500 eV (PAW, Γ point, dipole correction) then relaxed it for up to 12 steps, towards 0.12 eV/Å. Atoms tagged 0 stayed where the potentials put them, and those tagged 2 moved as one body. The undoped stacks' and crystalline oxides' values were calculated beforehand in the DFT code, with the same PAW files. A threshold shift is the vacuum step of a blank, which is the same stack with a layer of HfO₂, less this stack's.", "check_against_measurements": "This method missed its check: for six elements, differences between mean shifts were 0.32 V off, where 0.25 was allowed and predicting no change gives 0.44. That supports a large change's direction, and not its size. The other quantities are unchecked. No measured shift was compared for Lu. Measured with Sc alone, in other stacks: −0.05 V for a whole film of its oxide, with fixed charge taken out (Adachi et al., ECS Transactions 11(4), 157, 2007).", "limits": "There is no silicon channel, gate metal or fixed charge, and the layer was put at the interface by hand. The potentials have no explicit long-range electrostatics. PET-MAD's energies favour large dipoles more than r²SCAN's do, so it probably exaggerates differences between layers. The slab's free faces can set its gap. The melt's height is fixed by an assumed volume for each oxide, which the added thickness mostly repeats.", "note": "This is one small glass. Its step scatters from glass to glass by 0.6 to 1.2 V, depending on the layer, so only the mean of many is a prediction. A state's shares are as the DFT code divides it among the atoms, and another division would give other shares.", "zero_of_the_shifts": "The blank only adds HfO₂ to HfO₂, which should shift nothing, yet its vacuum step lies 0.26 ± 0.05 V from that of the stack with no layer, for an unknown cause. So the zero of these shifts is unsure by about that much, and those from the blank were mostly more negative than the measured ones. This layer's mean shift is negative from the blank and positive from the stack with no layer, so the calculation doesn't show which way it moves a threshold.", "threshold_shift_of_all_cells_V": {"mean": -0.256, "standard_error": 0.078, "cells": 124, "mean_from_the_stack_with_no_layer": 0.012}, "r2SCAN": {"vacuum_step_hafnia_less_silica_eV": -1.055, "slab_gap_eV": 4.485, "highest_filled_state_shares": {"Si": 0.0, "O": 0.95, "Hf": 0.05, "Lu": 0.0, "Sc": 0.0}, "lowest_empty_state_shares": {"Si": 0.01, "O": 0.47, "Hf": 0.46, "Lu": 0.03, "Sc": 0.03}, "threshold_shift_V": -0.471, "largest_force_left_eV_per_angstrom": 0.046, "dopants": {"Lu": {"effective_coordination_number": 5.12, "oxygen_bond_angstrom": 2.195, "share_of_its_oxygens_on_Si": 0.52, "share_of_its_oxygens_on_Hf": 0.56}, "Sc": {"effective_coordination_number": 4.68, "oxygen_bond_angstrom": 2.066, "share_of_its_oxygens_on_Si": 0.7, "share_of_its_oxygens_on_Hf": 0.6}}, "Si_O_Si_bridges": 39, "oxygens_on_one_Si": 18, "O_O_bonds": 0}, "structure_from_the_learned_potentials": {"cell_angstrom": [10.5, 10.5, 29.0], "elements": "Si Si O O Si O Si O Si Si O O O O O O Si O O Si O O Si O O O O O Si O O O O Si O O Si Si O O Si O Si Si O O Si Si O O O O O O Si O O O O O O O Si O O Si O Si Si O O Si O O O Hf Hf O Hf Hf O Hf Hf O O O O O O Hf O O O O O O O O O Hf Hf O O O Hf Hf O O O Hf O O O O Hf O Hf O O Hf Hf O Hf Hf Hf Hf O O O O O Hf O Hf O O O O O Hf O O O Hf O O Lu Sc O O Lu O O O O Lu O Lu Lu O Lu O O Sc", "tags": "10101111000111100010000110110000000110011110001110101001110001100001000111221222111212212211122122212112111212222121112212112121112222112121112211111111111111111111", "positions_angstrom": [[10.299, 5.021, 11.065], [3.743, 7.962, 6.181], [0.94, 5.472, 12.097], [6.683, 7.696, 8.076], [7.902, 3.853, 12.844], [1.246, 7.889, 9.485], [7.805, 9.584, 10.785], [2.707, 5.626, 9.254], [7.82, 4.75, 7.234], [2.595, 2.684, 7.51], [5.491, 1.182, 6.347], [8.27, 0.215, 14.499], [8.001, 7.997, 14.634], [5.862, 9.47, 15.248], [6.591, 9.638, 9.732], [7.615, 5.301, 8.753], [2.109, 6.927, 8.49], [10.08, 1.79, 8.347], [6.078, 6.756, 10.506], [6.416, 6.373, 8.961], [4.412, 10.348, 8.309], [3.906, 3.559, 7.83], [4.159, 0.345, 6.773], [8.124, 0.482, 11.395], [2.153, 5.311, 15.253], [9.396, 4.462, 7.071], [6.421, 3.676, 12.173], [4.811, 0.646, 10.913], [6.806, 7.455, 6.464], [1.114, 6.364, 7.358], [6.284, 1.548, 8.844], [2.072, 2.208, 8.947], [2.573, 7.153, 5.329], [4.028, 4.717, 8.951], [5.128, 5.672, 8.298], [0.102, 3.79, 10.075], [10.117, 7.838, 9.537], [6.64, 1.864, 7.278], [7.368, 5.939, 6.209], [3.908, 2.646, 12.326], [7.487, 9.473, 15.173], [9.802, 6.403, 10.264], [0.776, 8.368, 14.239], [9.496, 8.738, 6.536], [3.752, 9.564, 5.881], [1.523, 3.654, 6.837], [4.147, 1.057, 12.355], [0.548, 2.239, 9.608], [4.586, 4.135, 10.335], [0.493, 5.216, 5.141], [8.907, 4.912, 12.018], [6.892, 3.44, 7.001], [8.823, 2.524, 13.029], [9.544, 8.254, 8.097], [1.056, 6.641, 5.766], [9.279, 8.864, 10.481], [0.653, 9.1, 15.677], [0.457, 1.324, 10.893], [3.296, 7.754, 7.745], [2.926, 1.389, 6.62], [8.011, 1.134, 6.881], [4.999, 0.746, 13.741], [4.807, 3.954, 11.932], [10.473, 7.84, 5.584], [5.292, 7.533, 5.848], [9.605, 1.288, 6.853], [10.063, 10.273, 6.471], [5.471, 0.302, 9.481], [0.107, 3.94, 6.133], [7.954, 8.522, 5.994], [10.096, 2.412, 5.744], [6.118, 7.356, 12.025], [0.725, 2.338, 20.252], [4.887, 5.493, 16.19], [1.946, 4.026, 22.042], [8.665, 0.525, 23.424], [1.537, 2.288, 16.981], [4.664, 7.531, 21.848], [3.418, 0.527, 23.433], [6.079, 2.277, 22.323], [1.209, 0.493, 17.926], [3.998, 9.343, 14.024], [10.495, 4.061, 19.52], [9.916, 4.029, 21.838], [0.46, 9.195, 20.2], [9.915, 0.528, 21.841], [4.714, 2.28, 23.8], [5.844, 5.896, 20.226], [4.664, 0.531, 21.846], [0.832, 5.777, 22.323], [2.327, 7.962, 13.887], [6.366, 4.059, 18.469], [3.582, 2.327, 19.344], [9.913, 7.528, 21.838], [1.945, 7.529, 22.043], [5.996, 2.153, 20.196], [9.963, 2.28, 23.798], [7.523, 9.278, 23.847], [7.522, 5.773, 23.852], [6.964, 9.313, 18.529], [6.079, 9.277, 22.325], [9.138, 2.74, 18.635], [3.003, 7.37, 17.578], [2.272, 2.278, 23.859], [10.111, 7.41, 19.717], [7.245, 2.135, 18.485], [3.652, 5.447, 19.048], [2.273, 9.278, 23.858], [3.304, 9.378, 19.129], [3.417, 7.527, 23.435], [7.194, 0.527, 22.032], [4.664, 4.035, 21.848], [1.944, 0.527, 22.045], [8.04, 9.274, 16.735], [0.832, 2.277, 22.327], [5.717, 9.294, 20.184], [1.981, 9.155, 17.33], [1.294, 4.057, 17.927], [9.964, 9.274, 23.798], [8.668, 7.524, 23.424], [7.218, 5.971, 18.634], [7.521, 2.275, 23.847], [4.374, 0.529, 19.74], [4.299, 7.464, 19.427], [0.831, 9.276, 22.326], [3.11, 5.447, 16.931], [7.195, 4.027, 22.033], [3.363, 2.456, 16.333], [8.002, 6.23, 16.76], [6.937, 2.02, 16.51], [7.191, 7.525, 22.04], [3.417, 4.027, 23.434], [9.963, 5.775, 23.795], [8.667, 4.025, 23.422], [8.12, 0.345, 19.113], [10.389, 6.987, 14.504], [4.714, 5.778, 23.81], [0.259, 7.842, 17.846], [2.271, 5.778, 23.854], [4.743, 3.927, 19.758], [4.858, 8.06, 12.709], [4.194, 5.179, 12.777], [4.716, 9.28, 23.804], [6.077, 5.775, 22.331], [8.183, 7.877, 19.227], [2.968, 10.486, 12.707], [9.819, 0.669, 12.476], [9.426, 7.669, 16.308], [7.72, 4.234, 14.438], [8.974, 5.474, 19.376], [6.622, 5.938, 15.143], [7.331, 8.505, 11.944], [6.888, 6.334, 13.004], [0.827, 5.847, 20.211], [5.581, 0.466, 18.092], [8.619, 2.247, 15.19], [0.127, 2.214, 15.672], [8.996, 7.238, 12.821], [4.955, 1.114, 15.998], [5.789, 7.563, 18.16], [10.199, 0.613, 19.597], [3.3, 9.904, 15.924], [10.426, 9.062, 13.037], [2.417, 5.837, 13.427]]}, "structure_after_r2SCAN": {"cell_angstrom": [10.5, 10.5, 29.0], "elements": "Si Si O O Si O Si O Si Si O O O O O O Si O O Si O O Si O O O O O Si O O O O Si O O Si Si O O Si O Si Si O O Si Si O O O O O O Si O O O O O O O Si O O Si O Si Si O O Si O O O Hf Hf O Hf Hf O Hf Hf O O O O O O Hf O O O O O O O O O Hf Hf O O O Hf Hf O O O Hf O O O O Hf O Hf O O Hf Hf O Hf Hf Hf Hf O O O O O Hf O Hf O O O O O Hf O O O Hf O O Lu Sc O O Lu O O O O Lu O Lu Lu O Lu O O Sc", "tags": "10101111000111100010000110110000000110011110001110101001110001100001000111221222111212212211122122212112111212222121112212112121112222112121112211111111111111111111", "positions_angstrom": [[10.322, 4.988, 10.983], [3.743, 7.962, 6.181], [0.958, 5.455, 12.006], [6.683, 7.696, 8.076], [7.956, 3.78, 12.748], [1.261, 7.901, 9.479], [7.828, 9.567, 10.756], [2.709, 5.628, 9.256], [7.82, 4.75, 7.234], [2.595, 2.684, 7.51], [5.491, 1.182, 6.347], [8.464, 0.15, 14.376], [8.19, 7.926, 14.488], [6.065, 9.394, 15.118], [6.62, 9.626, 9.696], [7.615, 5.301, 8.753], [2.109, 6.927, 8.49], [10.08, 1.79, 8.347], [6.079, 6.732, 10.49], [6.416, 6.373, 8.961], [4.412, 10.348, 8.309], [3.906, 3.559, 7.83], [4.159, 0.345, 6.773], [8.161, 0.463, 11.357], [2.274, 5.244, 15.164], [9.396, 4.462, 7.071], [6.468, 3.6, 12.102], [4.819, 0.604, 10.88], [6.806, 7.455, 6.464], [1.114, 6.364, 7.358], [6.284, 1.548, 8.844], [2.072, 2.208, 8.947], [2.573, 7.153, 5.329], [4.028, 4.717, 8.951], [5.128, 5.672, 8.298], [0.116, 3.779, 9.984], [10.137, 7.837, 9.52], [6.64, 1.864, 7.278], [7.368, 5.939, 6.209], [3.954, 2.603, 12.324], [7.688, 9.391, 15.033], [9.815, 6.391, 10.215], [0.922, 8.294, 14.107], [9.496, 8.738, 6.536], [3.752, 9.564, 5.881], [1.523, 3.654, 6.837], [4.188, 1.014, 12.325], [0.561, 2.229, 9.584], [4.593, 4.088, 10.309], [0.493, 5.216, 5.141], [8.94, 4.843, 11.916], [6.892, 3.44, 7.001], [8.9, 2.47, 12.92], [9.544, 8.254, 8.097], [1.056, 6.641, 5.766], [9.315, 8.856, 10.472], [0.83, 9.008, 15.549], [0.503, 1.312, 10.863], [3.296, 7.754, 7.745], [2.926, 1.389, 6.62], [8.011, 1.134, 6.881], [5.12, 0.657, 13.64], [4.853, 3.9, 11.897], [10.473, 7.84, 5.584], [5.292, 7.533, 5.848], [9.605, 1.288, 6.853], [10.063, 10.273, 6.471], [5.492, 0.283, 9.461], [0.107, 3.94, 6.133], [7.954, 8.522, 5.994], [10.096, 2.412, 5.744], [6.202, 7.3, 11.998], [0.999, 2.184, 20.048], [5.034, 5.312, 16.079], [2.239, 3.865, 21.836], [8.959, 0.364, 23.218], [1.742, 2.124, 16.752], [4.957, 7.369, 21.643], [3.712, 0.366, 23.228], [6.373, 2.115, 22.118], [1.434, 0.36, 17.741], [4.104, 9.27, 13.942], [10.778, 3.902, 19.32], [10.21, 3.868, 21.632], [0.758, 9.028, 19.971], [10.209, 0.366, 21.636], [5.008, 2.119, 23.594], [6.129, 5.75, 20.03], [4.958, 0.369, 21.64], [1.126, 5.616, 22.118], [2.463, 7.878, 13.759], [6.673, 3.915, 18.297], [3.894, 2.178, 19.14], [10.207, 7.367, 21.633], [2.238, 7.368, 21.838], [6.294, 2.005, 20.008], [10.256, 2.118, 23.592], [7.816, 9.117, 23.642], [7.816, 5.612, 23.647], [7.227, 9.167, 18.362], [6.373, 9.116, 22.12], [9.428, 2.591, 18.377], [3.245, 7.23, 17.47], [2.566, 2.116, 23.653], [10.385, 7.236, 19.521], [7.528, 1.986, 18.311], [3.918, 5.29, 18.903], [2.567, 9.116, 23.652], [3.562, 9.244, 18.974], [3.711, 7.366, 23.23], [7.488, 0.366, 21.826], [4.958, 3.873, 21.642], [2.238, 0.366, 21.84], [8.274, 9.171, 16.576], [1.125, 2.115, 22.121], [5.983, 9.13, 19.998], [2.185, 9.0, 17.222], [1.57, 3.905, 17.718], [10.257, 9.112, 23.592], [8.962, 7.362, 23.219], [7.503, 5.832, 18.465], [7.815, 2.113, 23.641], [4.644, 0.374, 19.556], [4.571, 7.319, 19.24], [1.124, 9.115, 22.121], [3.257, 5.302, 16.832], [7.488, 3.866, 21.828], [3.558, 2.277, 16.126], [8.212, 6.103, 16.58], [7.151, 1.896, 16.361], [7.485, 7.364, 21.834], [3.711, 3.866, 23.229], [10.257, 5.613, 23.589], [8.961, 3.863, 23.217], [8.384, 0.198, 18.948], [10.559, 6.892, 14.349], [5.008, 5.616, 23.604], [0.512, 7.631, 17.645], [2.565, 5.616, 23.649], [5.043, 3.781, 19.56], [4.935, 7.962, 12.682], [4.268, 5.137, 12.733], [5.01, 9.118, 23.598], [6.371, 5.613, 22.125], [8.467, 7.723, 19.03], [3.013, 10.454, 12.706], [9.896, 0.578, 12.429], [9.626, 7.537, 16.147], [7.815, 4.157, 14.345], [9.264, 5.317, 19.176], [6.738, 5.871, 15.045], [7.384, 8.466, 11.897], [7.0, 6.261, 12.92], [1.119, 5.678, 20.004], [5.854, 0.295, 17.919], [8.816, 2.212, 15.069], [0.36, 2.079, 15.412], [9.135, 7.164, 12.682], [5.191, 0.978, 15.866], [6.056, 7.419, 17.963], [10.462, 0.453, 19.406], [3.503, 9.747, 15.849], [10.56, 8.975, 12.916], [2.468, 5.767, 13.342]]}, "run_times": ["melt and quench of 2 cells with the learned potential PET-MAD, 64 runs (164 atoms): 2,024 to 5,140 s each on 4 vCPUs (AMD EPYC, Intel Xeon).", "r²SCAN relaxation, 128 runs (164 atoms): 130 to 1,020 s each on 16 vCPUs (AMD EPYC, Intel Xeon).", "HSE06 single point, 4 runs (164 atoms): 425 to 596 s each on 16 vCPUs (AMD EPYC)."]}